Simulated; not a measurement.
{"formula": "TmCo4B4", "space_group": "P4_2/nmc", "property": "plasma frequency and Fermi velocity", "method": {"name": "r²SCAN", "program": "Our DFT code and BoltzTraP2 26.3.1", "known_error": "In our tests on 28 metals, its plasma frequencies missed the measured ones by 13% in the median and were mostly too high, most of all in the magnets Fe and FeSn, at 1.7 and 2.6 times the measured."}, "notes": ["These are the figures of the magnetic order that is given, and can change much with that order.", "The remaining notes are on the crystal's structure and ground state.", "Tm is calculated as trivalent, with its 4f electrons held in the core, so their moment and levels are left out. Its PAW file is pslibrary's, regenerated with an added f projector that was set by agreement with VASP.", "r²SCAN can give a metal moments that are too large, or that the real one lacks, and can choose the wrong order."], "caution": "Some of these results are doubtful; see the notes after them.", "structure": {"origin_choice": 2, "cell": {"a": 4.969, "c": 6.879}, "sites": [["Tm", "2a", 0.75, 0.25, 0.75], ["Co", "8g", 0.25, 0.5042, 0.6148], ["B", "8g", 0.25, 0.0741, 0.9097]], "relaxed_in": "r²SCAN", "starting_structure": "a calculated one from the Materials Project"}, "values": {"plasma_frequency_eV": null, "rms_fermi_velocity_1e5_m_per_s": null, "resistivity_times_mean_free_path_1e-16_ohm_m2": null}, "ground_state": {"method": "r²SCAN", "program": "our DFT code", "energy_above_hull_meV_per_atom": 0, "magnetic_order_without_4f_moments": "antiferromagnetic", "kind_of_order_is_decided_in_this_method": false}, "notes_on_the_results": {"notes": ["The sums over the Fermi surface are at 300 K, without spin–orbit coupling. The plasma frequency is Drude's, unscreened. All electrons are taken to have one mean free path λ, which isn't calculated. Correlations that make electrons heavier are left out. The figures below failed a check, so they are only a guide, and aren't given as values.", "The plasma frequency is 2.42 eV in the ab plane and 1.24 along c, with a root mean square of 2.10. The root-mean-square velocity is 2.16 × 10⁵ m/s. On their own k-mesh, these sums have 0.34 states per eV and atom at the Fermi level.", "The resistivity times λ is 21.8 × 10⁻¹⁶ Ω m² in the ab plane and 60.1 along c, with a harmonic mean of 27.7.", "These figures fail our check of the slopes at some points, where the interpolated ones are about 7% too shallow.", "The remaining notes are on the crystal's structure and ground state.", "The magnetic order is undecided, since the lowest states are too close to rank with confidence.", "In its magnetic order, a distortion shifts atoms by up to 0.01 Å, which is averaged out in the structure that is given."]}, "run_times": {"this_property": ["Our DFT code, r²SCAN single point with band energies, 103 runs (36 atoms, 256 k-points, spin-polarised): from 66 s (bands at 39 k-points) to 4.9 min (bands at 256 k-points) on 16 vCPUs (AMD EPYC), summing to 4.9 h.", "BoltzTraP2, band interpolation and Boltzmann transport, 5 runs (36 atoms): from 5 s (20 bands, 39 irreducible k-points) to 30 s (22 bands, 2,112 irreducible k-points) on 4 vCPUs, summing to 53 s.", "BoltzTraP2, band interpolation and Boltzmann transport, 2 runs (36 atoms, 22 bands): 3.3 min (6,410 irreducible k-points) and 10 min (13,506 irreducible k-points) on 32 vCPUs.", "Together these used 85 vCPU-hours."]}}